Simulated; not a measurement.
{"formula": "CuCr3O8", "space_group": "C2/m", "property": "relaxed structure and formation energy", "method": {"name": "r²SCAN+U (U = 3 eV on Cu and 1 eV on Cr)", "program": "dft", "known_error": "On oxides, oxysalts and halides of mono- and divalent Cu in our tests, each left out of the fit of its elements' energies, it missed measured formation enthalpies by 0.02 eV per atom on average. Its competing phases and elements may have used one too. Put on one zero, their energies agreed within 0.13 meV per atom in nine of ten, but about one magnetic run in fifty ended in another state."}, "notes": ["A learned potential took the relaxation's first steps, and DFT finished it. No distortion of lower symmetry was looked for, except any that an order of spins or orbitals brings, so the crystal may be unstable against one.", "The hull is built from a list of measured and predicted phases of these elements, in the same method. Most of those were relaxed by a learned potential and then loosely by DFT, which in a few left the potential's cell as it was.", "The energies of the metals with a U, and of O₂, F₂ and Cl₂, each have a shift that is fitted to measured formation enthalpies.", "A label such as Cr1 counts that element's sites, in the structure's order.", "The formation energy is relative to Cu's fitted energy, Cr's fitted energy and O₂'s fitted energy.", "Our list of phases has no other structure of this formula, so none was compared.", "In our tests on oxides, the gap in r²SCAN with a U missed measured ones by 0.5 eV on average, and was about as often too wide as too narrow.", "r²SCAN+U can choose the wrong magnetic order, or give one to a crystal that really has none."], "caution": "Some of these results are doubtful; see the notes after them.", "structure": {"cell": {"a": 8.204, "b": 5.493, "c": 6.365, "beta": 93.05}, "sites": [["Cu", "2a", 0, 0, 0], ["Cr", "2c", 0, 0, 0.5], ["Cr", "4i", 0.3523, 0, 0.2643], ["O", "4i", 0.2402, 0, 0.0495], ["O", "4i", 0.2333, 0, 0.4629], ["O", "8j", 0.0311, 0.2459, 0.7259]], "relaxed_in": "r²SCAN+U (U = 3 eV on Cu and 1 eV on Cr)", "before_relaxation": {"source": "a calculated one from the Alexandria database", "space_group": "C2/m", "cell": {"a": 8.346, "b": 5.568, "c": 6.525, "beta": 93.71}, "sites": [["Cu", "2a", 0, 0, 0], ["Cr", "2c", 0, 0, 0.5], ["Cr", "4i", 0.3494, 0, 0.2662], ["O", "4i", 0.2305, 0, 0.0557], ["O", "4i", 0.2346, 0, 0.465], ["O", "8j", 0.0344, 0.245, 0.7281]]}}, "values": {"formation_energy_eV_per_atom": -1.674, "energy_above_hull_meV_per_atom": 45, "band_gap_eV": 0.48, "gap_is_direct": false, "least_direct_gap_eV": 0.55, "density_g_per_cm3": 4.03, "volume_Å3_per_atom": 11.93, "magnetic_order": "ferromagnetic", "kind_of_order_is_decided_in_this_method": true, "net_moment_μB_per_formula_unit": 3.0, "dimensions_of_bonding": 3, "is_polar": false, "nearest_neighbours_Å": {"Cr–O": 1.61, "Cu–O": 1.98}, "neighbours": {"Cu": "6 O (2 at 1.98 and 4 at 2.23 Å, the nearest two 180° apart) [CuO₆ octahedron, uneven bonds, angles 75 to 105°]", "Cr1": "6 O (2 at 1.94 and 4 at 1.98 Å) [CrO₆ octahedron, angles 86 to 94°]", "Cr2": "4 O (1 at 1.61, 1 at 1.64 and 2 at 1.69 Å) [CrO₄ tetrahedron]", "O1": "1 Cr at 1.61 Å and 1 Cu at 1.98 Å (Cr–O–Cu 131°)", "O2": "2 Cr at 1.64 and 1.94 Å (137° apart)", "O3": "2 Cr at 1.69 and 1.98 Å (130° apart) and 1 Cu at 2.23 Å"}, "shortest_distances_of_other_pairs_Å": {"Cu–Cr": 3.18, "Cr–Cr": 3.33}, "lowest_mixture_of_other_formulas": [{"formula": "CrO2", "space_group": "P4_2/mnm", "share_of_atoms": 0.5, "formation_energy_eV_per_atom": -2.077, "structure_is_from": "the Materials Project"}, {"formula": "CuCrO4", "space_group": "C2/c", "share_of_atoms": 0.5, "formation_energy_eV_per_atom": -1.362, "structure_is_from": "our own calculations"}], "energy_above_that_mixture_meV_per_atom": 45}, "notes_on_the_results": {"notes": ["Occupations of the d shells' natural orbitals, out of 1 for each spin, with U = 1 eV on Cr and 3 eV on Cu: Cu, majority 0.99 × 2, 0.98, 0.97, 0.93 and minority 0.99 × 2, 0.98, 0.97, 0.83; Cr1, majority 0.97, 0.95, 0.94, 0.32, 0.30 and minority 0.24, 0.23, 0.09 × 2, 0.08; Cr2, majority 0.50, 0.48, 0.45, 0.44, 0.42 and minority 0.43 × 2, 0.41, 0.40, 0.37.", "The electrons with a U may settle in several states, and this is the lowest that a search found in this cell.", "The band gap is indirect, from the zone-boundary point k = (1, 0, 0) to a point near k = (0.61, 0, −0.13). Both edges of the gap belong to the majority spin. The least direct gap within one spin lies at the zone-boundary point k = (1, 0, 0). Here k is in the reciprocal axes of the conventional cell."]}, "run_times": {"relaxation_and_ground_state": ["The learned potential PET-OMat, first guess at the structure, which DFT may not use (12 atoms): 12 s on 4 vCPUs (AMD EPYC).", "r²SCAN+U single point, 7 runs (12 atoms): from 9 s (45 k-points, spin-polarised, light settings) to 19 s (60 k-points, spin-polarised) on 4 vCPUs (AMD EPYC), summing to 95 s.", "r²SCAN+U single point, 12 runs (spin-polarised): from 8 s (24 atoms, 72 k-points, light settings) to 61 s (48 atoms, 96 k-points) on 16 vCPUs (AMD EPYC), summing to 4.6 min.", "r²SCAN+U relaxation, 3 runs (spin-polarised): from 16 s (12 atoms, 144 k-points, 7 steps) to 49 s (48 atoms, 36 k-points, 6 steps) on 16 vCPUs (AMD EPYC), summing to 93 s.", "r²SCAN+U search for the lowest filling of the orbitals (12 atoms, 18 k-points, spin-polarised, light settings): 54 s on 4 vCPUs (AMD EPYC).", "r²SCAN+U single point with band energies, 2 runs (12 atoms, 384 k-points, spin-polarised): 15 s (bands at 38 k-points) and 26 s (bands at 269 k-points) on 16 vCPUs (AMD EPYC).", "Together these used 2.0 vCPU-hours."]}}